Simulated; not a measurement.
{"formula": "Mg3N2", "space_group": "Ia-3", "property": "quasiparticle band gap", "method": {"name": "G₀W₀ from r²SCAN, without phonons or spin–orbit coupling", "program": "dft", "known_error": "In our tests on 44 semiconductors without heavy atoms, none an oxide, G₀W₀ from r²SCAN missed the measured band gap by 0.15 eV on average, and was more often too wide."}, "notes": ["Excitons absorb light below this gap: by some tens of meV in a covalent semiconductor, by up to several tenths of an eV in an oxide, and by 1 to 4 eV where molecular ions or separate groups, such as NO₂⁻ or VO₄³⁻, hold them.", "The DFT code gives the quasiparticle levels, and our own scripts extrapolate them in plane waves and k-points and interpolate them onto a denser mesh of k-points.", "Coordinates of k are in the reciprocal axes of the conventional cell."], "caution": "Some of these results are doubtful; see the notes after them.", "structure": {"cell": {"a": 9.932}, "sites": [["Mg", "48e", 0.0978, 0.139, 0.6323], ["N", "8a", 0, 0, 0], ["N", "24d", 0.2808, 0, 0.25]], "relaxed_in": "r²SCAN", "starting_structure": "a calculated one from the Materials Project"}, "values": {"band_gap_eV": 3.29, "gap_type": "direct, or nearly so", "valence_top_at": "Γ", "conduction_bottom_at": "Γ", "least_direct_gap_eV": 3.29, "numerical_error_eV": 0.06, "quasiparticle_weight_at_valence_top": 0.75, "quasiparticle_weight_at_conduction_bottom": 0.81, "gap_between_the_same_states_in_r²SCAN_eV": 2.22, "gap_between_the_same_states_with_bare_exchange_eV": 9.1}, "measured": ["Measured: band gap 2.8 eV.", "Measured: band gap 2.8 eV (anti-bixbyite)."], "ground_state": {"method": "r²SCAN", "program": "dft", "energy_above_hull_meV_per_atom": 0, "band_gap_eV": 2.22, "magnetic_order": "none"}, "notes_on_the_results": {"notes": ["Other k-points, in another valley or along a flat band, lie so near an edge in energy that whether the gap is direct is too close to tell. Taken at face value, the valence band is about as high at a point near k = (0.3, 0.3, 0) as at Γ.", "On 16 k-points, with the screening and the empty bands cut off at 100 eV, G₀W₀'s gap is an unconverged 2.92 eV. Extrapolating the mesh, from 8 and 16 points, changes that by +0.01 eV. Extrapolating the basis, by runs with harder PAW files and cutoffs of up to 260 eV on a coarser mesh, and by a remainder that is fitted to higher cutoffs in small cells, changes it by +0.36 eV. The numerical error is about ±0.06 eV, mostly from the basis."]}, "run_times": {"this_property": ["G₀W₀@r²SCAN quasiparticle energies with their ground state, 3 runs (40 atoms): from 16 s (2×2×2 k-mesh, 1,272 bands, 100 eV screening cutoff) to 37 s (16 k-points, 1,272 bands, 100 eV screening cutoff) on 16 vCPUs (AMD EPYC), summing to 73 s.", "G₀W₀@r²SCAN quasiparticle energies with their ground state, 2 runs (40 atoms, 1 k-point): 30 s (1,272 bands, 100 eV screening cutoff) and 54 s (1,357 bands, 105 eV screening cutoff) on 4 vCPUs (Intel Xeon).", "G₀W₀@r²SCAN quasiparticle energies with their ground state (40 atoms, 1 k-point, 4,823 bands, 260 eV screening cutoff): 26 s on 60 vCPUs (AMD EPYC).", "r²SCAN single point with band energies (40 atoms, 3×3×3 k-mesh, bands at 1 k-point): 9 s on 4 vCPUs (Intel Xeon 6975P-C).", "Together these used 52 vCPU-minutes."]}}